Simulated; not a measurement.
{"formula": "K2SrIn7", "space_group": "Cmcm", "property": "electric field gradients and quadrupole couplings", "method": {"name": "r²SCAN", "program": "dft", "known_error": "In our tests on 74 crystals, 83 quadrupole couplings of various elements lay typically 10% from the measured ones, and within 25% four times in five, though small ones can be far off."}, "notes": ["The gradients are for atoms at rest. Vzz is the tensor's principal value of largest size. A coupling is the size of eQVzz/h, for the isotope's tabulated quadrupole moment Q (Stone, IAEA, INDC(NDS)-0833, 2021). A site's number counts its element's sites in the structure's order.", "Spin–orbit coupling is left out, which can move the gradients at and beside In. In our tests it moved some heavy elements' by next to nothing, and Bi's in Bi₂Se₃ by over half."], "caution": "Some of these results are doubtful; see the notes after them.", "values": {"sites": {"K": {"Vzz_1e21_V_per_m2": 0.99, "asymmetry": 0.76, "isotope": "39K", "quadrupole_coupling_size_MHz": 1.45, "highest_NQR_line_MHz": 0.79}, "Sr": {"Vzz_1e21_V_per_m2": -1.42, "asymmetry": 0.08, "isotope": "87Sr", "quadrupole_coupling_size_MHz": 10.5, "highest_NQR_line_MHz": 1.74}, "In1": {"Vzz_1e21_V_per_m2": -5.65, "asymmetry": 0.3, "Vzz_axis": "along b", "isotope": "115In", "quadrupole_coupling_size_MHz": 105, "highest_NQR_line_MHz": 17.4}, "In2": {"Vzz_1e21_V_per_m2": 11.1, "asymmetry": 0.37, "Vzz_axis": "at 85° to its shortest bond (to In)", "isotope": "115In", "quadrupole_coupling_size_MHz": 207, "highest_NQR_line_MHz": 34.1}, "In3": {"Vzz_1e21_V_per_m2": 8.15, "asymmetry": 0.94, "Vzz_axis": "along a", "isotope": "115In", "quadrupole_coupling_size_MHz": 152, "highest_NQR_line_MHz": 23.4}, "In4": {"Vzz_1e21_V_per_m2": 3.58, "asymmetry": 0.88, "Vzz_axis": "towards a neighbouring In", "isotope": "115In", "quadrupole_coupling_size_MHz": 66.8, "highest_NQR_line_MHz": 10.4}}}, "structure": {"cell": {"a": 5.059, "b": 12.024, "c": 19.86}, "sites": [["K", "8f", 0, 0.1605, 0.0522], ["Sr", "4c", 0, 0.3414, 0.25], ["In", "4c", 0, 0.044, 0.25], ["In", "8f", 0, 0.1221, 0.6299], ["In", "8f", 0, 0.3593, 0.6751], ["In", "8f", 0, 0.4588, 0.0721]], "relaxed_in": "r²SCAN", "starting_structure": "a calculated one from the Materials Project"}, "ground_state": {"method": "r²SCAN", "program": "dft", "energy_above_hull_meV_per_atom": 0, "magnetic_order": "none"}, "notes_on_the_results": {"notes": ["By Löwdin's projections, In1's p orbital along the axis of Vzz holds 0.76 electrons, and the two across it 0.65 each on average; In2's p orbital along the axis of Vzz holds 0.62 electrons, and the two across it 0.78 each on average; In3's p orbital along the axis of Vzz holds 0.63 electrons, and the two across it 0.71 each on average. These counts move charge from anions to cations, so they compare only between sites with like neighbours, and to about 0.03 electron. In our tests an imbalance of under 0.2 electron followed the gradient poorly.", "At K and Sr, a coarser mesh of k-points may change the gradient by up to a quarter, or by 0.04 × 10²¹ V/m² where it is small.", "Where the asymmetry is near 1, Vzz's sign and axis say little."]}, "run_times": {"this_property": ["r²SCAN single point with electric field gradients, 2 runs (20 atoms): 14 s (160 k-points) and 32 s (320 k-points) on 16 vCPUs (AMD EPYC).", "r²SCAN single point (20 atoms, 160 k-points): 37 s on 16 vCPUs (AMD EPYC).", "Together these used 22 vCPU-minutes."]}}